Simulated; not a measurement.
{"formula": "YTa3Se6", "space_group": "P6_322", "property": "electric field gradients and quadrupole couplings", "method": {"name": "r²SCAN", "program": "dft", "known_error": "In our tests on 74 crystals, 83 quadrupole couplings of various elements lay typically 10% from the measured ones, and within 25% four times in five, though small ones can be far off."}, "notes": ["The gradients are for atoms at rest. Vzz is the tensor's principal value of largest size. A coupling is the size of eQVzz/h, for the isotope's tabulated quadrupole moment Q (Stone, IAEA, INDC(NDS)-0833, 2021). A site's number counts its element's sites in the structure's order.", "Spin–orbit coupling is left out, which can move the gradients at and beside Ta. In our tests it moved some heavy elements' by next to nothing, and Bi's in Bi₂Se₃ by over half.", "The remaining notes are on the crystal's structure and ground state.", "With spin–orbit coupling a gap in r²SCAN is usually too narrow, so it needn't be nearer the real one than the gap without."], "caution": "The crystal's structure or ground state is in some doubt; see the notes after the results.", "values": {"sites": {"Y": {"Vzz_1e21_V_per_m2": -8.51, "asymmetry": 0.0}, "Ta1": {"Vzz_1e21_V_per_m2": -8.88, "asymmetry": 0.0, "Vzz_axis": "along c", "isotope": "181Ta", "quadrupole_coupling_size_MHz": 681, "highest_NQR_line_MHz": 146}, "Ta2": {"Vzz_1e21_V_per_m2": -9.17, "asymmetry": 0.0, "Vzz_axis": "along c", "isotope": "181Ta", "quadrupole_coupling_size_MHz": 703, "highest_NQR_line_MHz": 151}, "Se": {"Vzz_1e21_V_per_m2": 3.01, "asymmetry": 0.37}}}, "structure": {"cell": {"a": 6.035, "c": 14.357}, "sites": [["Y", "2c", "1/3", "2/3", 0.25], ["Ta", "2a", 0, 0, 0], ["Ta", "4f", "1/3", "2/3", 0.0014], ["Se", "12i", 0.0076, 0.334, 0.8843]], "relaxed_in": "r²SCAN", "starting_structure": "a guess, made by putting other elements into another crystal's structure, and relaxing or resizing it with learned potentials"}, "ground_state": {"method": "r²SCAN", "program": "dft", "energy_above_hull_meV_per_atom": 0, "magnetic_order": "none"}, "notes_on_the_results": {"notes": ["By Löwdin's projections, Ta1's d orbitals hold 4.09 electrons, and dxy + dx²−y² − (dxz + dyz)/2 − dz² is +0.01, with z along the axis of Vzz; Ta2's d orbitals hold 4.07 electrons, and dxy + dx²−y² − (dxz + dyz)/2 − dz² is 0.00, with z along the axis of Vzz. These counts move charge from anions to cations, so they compare only between sites with like neighbours, and to about 0.03 electron. A positive imbalance makes Vzz more positive, but uneven p orbitals, which aren't counted, often outweigh it.", "The remaining notes are on the crystal's structure and ground state.", "The ground state's band edges weren't searched for again with spin–orbit coupling, so its gap with that may be too wide.", "At its size, the gap in r²SCAN is typically 20 to 40% too narrow, by our tests, and can be under half the real one."]}, "run_times": {"this_property": ["r²SCAN single point with electric field gradients (20 atoms, 108 k-points): 55 s on 4 vCPUs (Intel Xeon).", "r²SCAN single point (20 atoms, 108 k-points): 79 s on 4 vCPUs (Intel Xeon).", "Together these used 8.9 vCPU-minutes."]}}